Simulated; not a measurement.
{"material": "AlN with Sc on 33.3% of the cation sites, as a (0001) film at +2% biaxial strain", "series": ["AlN with n Sc on cation sites, in a cell of 48 formula units, as a film at +2% strain: the number n changes", "AlN with 16 Sc on cation sites, in a cell of 48 formula units, as a film: the strain changes", "AlN with 16 X on cation sites, in a cell of 48 formula units, as a film at +2% strain: the element X changes"], "method": "Plane-wave PAW DFT in our DFT code, with static nuclei, in a neutral periodic cell of 48 formula units, Al32Sc16N48. Structures were searched with the learned potential PET-MAD, which also proposed the steps, and relaxed on r²SCAN+rVV10's forces at the k-point (¼, ¼, ¼). Values in r²SCAN, PBEsol and LDA are each relaxed again in that functional, on its own lattice, and HSE06's are single points on the r²SCAN+rVV10 structures. Energies, gaps and charges are taken on four k-points that include Γ, after a search for lower electronic states, which also tries spin in the main method, and in the others if the gap is narrow. A gap is between the last filled and the first empty level there, a defect's included. The smooth cutoff is centred at 570 eV, or 510 eV in HSE06. The film is a bulk cell with no surfaces, whose plane is held at this strain from the same composition's stress-free wurtzite phase (positive is tensile). Its height is free. The cations are in one fixed quasi-random arrangement. Coordinations are Hoppe's effective ones, with their weighted bond lengths. The dopants' and vacancies' sites aren't searched again in the reversed state, so it can differ in energy. Uniform reversal is a climbing elastic band on which the columns of atoms along c are held in step. The atoms are otherwise free. A barrier is its top over the starting state. That top wasn't tested for a second unstable direction, so a lower way may lie beside it. The polarisation is half the charge that a reversal moves along c, by Berry phases. Those phases, and the images' and the reversed state's energies, are at (¼, ¼, ¼). The steepest slope is the field along c at which the band's own path would run downhill throughout. Nothing is relaxed in a field, so it only estimates the intrinsic coercive field. Real films switch by nuclei and moving walls, at lower fields. The free path holds no atoms, and its barrier depends on the cell's size. It was searched with PET-MAD, on which its way between the saddles rests. The other methods have only the saddle that is highest in the main one.", "known_errors": ["The checks against measurements give mean differences, for r²SCAN+rVV10 unless another method is named. Our marks were set beforehand. A value's is in brackets, and changes between compositions or stresses have to be within 50% of their size, with 80% going the right way.", "The polarisation, against the remanent one of AlScN, AlBN, AlYN, AlGdN, GaScN and ZnMgO films: 7% off on 15 values (mark 10%); the changes are 37% off; 6 of 6 go the right way. This met our marks.", "The steepest slope of a uniform reversal's energy against its polarisation, in stress-free cells, against alloy films' coercive fields: 4.0 times as large on 9 values (mark 50%). This missed our marks. In clamped AlScN it's 6 times. Films switch by nuclei and moving walls.", "That slope's relative changes, against those of coercive fields: the changes are 39% off; 12 of 14 go the right way. This met our marks.", "Barriers have no measured values. Other dopants weren't checked, nor the effects of vacancies.", "VASP's r²SCAN+rVV10 differs by 1% on 6 barriers (of 228 meV per formula unit on average).", "In undoped crystals, on 24 barriers (of 409 meV per formula unit on average), the differences from the RPA are 3% for r²SCAN+rVV10, 4% for r²SCAN, 8% for PBEsol, 4% for LDA and 2% for HSE06.", "The free path is searched twice, the second time harder, and the lower sound one is kept. ", "Our DFT code warns that the Berry phases' mesh is coarse, but 2×2×4 k-points changed 7 polarisations by 0.2% at most.", "Another quasi-random arrangement of the dopants changed 12 uniform barriers by 4% on average, and 19 meV per formula unit at most."], "starting_state": {"r²SCAN+rVV10": {"a_A": 3.327, "c_A": 4.855, "c_over_a": 1.46, "mean_u": 0.4083, "least_and_most_buckling_of_a_column_A": [0.24, 0.54], "volume_per_cation_site_A3": 23.27, "by_element": {"Al": {"coordination": 4.0, "bond_A": 1.92, "bader_charge_e": 2.49}, "Sc": {"coordination": 4.1, "bond_A": 2.096, "bader_charge_e": 1.89}, "N": {"coordination": 3.8, "bond_A": 1.96, "bader_charge_e": -2.29}}, "mean_stress_in_the_plane_GPa": 5.2}, "gap_eV": {"r²SCAN+rVV10": 3.17, "HSE06": 4.03}}, "uniform_reversal": {"by the layered hexagonal structure": {"motion": "Each buckled layer flattens, and buckles the other way.", "barrier_meV_per_formula_unit": {"r²SCAN+rVV10": 112.3, "r²SCAN": 124.1, "PBEsol": 76.2, "LDA": 66.2, "HSE06": 112.1}, "polarisation_uC_per_cm2": {"r²SCAN+rVV10": 95.1, "r²SCAN": 96.8, "PBEsol": 91.0, "LDA": 89.6}, "steepest_slope_as_a_field_there_and_back_MV_per_cm": {"r²SCAN+rVV10": [13.7, 13.6], "r²SCAN": [14.6, 14.5], "PBEsol": [10.0, 9.9], "LDA": [9.4, 9.2]}, "reversed_state's_energy_meV_per_formula_unit": {"r²SCAN+rVV10": 1.3, "r²SCAN": 1.3, "PBEsol": 1.3, "LDA": 1.4}, "r²SCAN+rVV10": {"anions'_mean_travel_against_the_cations_A": 0.891, "effective_charge_of_an_anion_over_that_travel_e": -3.1, "images": {"charge_switched_uC_per_cm2": [0.0, 7.5, 17.3, 29.0, 44.5, 66.6, 95.4, 124.0, 146.2, 161.2, 172.7, 182.1, 190.3], "energy_meV_per_formula_unit": [0.0, 5.9, 23.2, 46.4, 73.4, 99.8, 111.9, 99.9, 73.5, 47.4, 24.8, 8.2, 1.3], "largest_force_left_eV_per_A": 0.03}}, "top": {"r²SCAN+rVV10": {"a_A": 3.327, "c_A": 4.396, "c_over_a": 1.321, "mean_u": 0.5003, "least_and_most_buckling_of_a_column_A": [-0.01, 0.01], "volume_per_cation_site_A3": 21.07, "by_element": {"Al": {"coordination": 4.0, "bond_A": 1.914, "bader_charge_e": 2.52}, "Sc": {"coordination": 4.6, "bond_A": 2.073, "bader_charge_e": 1.86}, "N": {"coordination": 4.1, "bond_A": 1.959, "bader_charge_e": -2.3}}, "mean_stress_in_the_plane_GPa": -13.9}, "gap_eV": {"r²SCAN+rVV10": 1.74, "HSE06": 2.54}}}}, "lowest_free_path_found": {"search": "PET-MAD relaxed 10 paths, towards 1 reversed state. The one that was kept, by its r²SCAN+rVV10 top, began as the route by the layered hexagonal structure, taken by single columns. It has 19 high summits in PET-MAD, of which r²SCAN+rVV10 refined 1.", "barrier_meV_per_formula_unit": {"r²SCAN+rVV10": 53.6, "r²SCAN": 52.6, "PBEsol": 48.8, "LDA": 48.2, "HSE06": 50.8}, "r²SCAN+rVV10": {"barrier_eV_per_cell": 2.57, "barrier_over_the_lowest_uniform_one": 0.48, "columns_at_the_top": {"under a fifth of the way": 8, "on their way": 3, "over four fifths of the way": 13}}, "top": {"r²SCAN+rVV10": {"a_A": 3.327, "c_A": 4.844, "c_over_a": 1.456, "mean_u": 0.5162, "least_and_most_buckling_of_a_column_A": [-0.54, 0.52], "volume_per_cation_site_A3": 23.21, "by_element": {"Al": {"coordination": 3.9, "bond_A": 1.908, "bader_charge_e": 2.5}, "Sc": {"coordination": 4.1, "bond_A": 2.099, "bader_charge_e": 1.9}, "N": {"coordination": 3.8, "bond_A": 1.951, "bader_charge_e": -2.29}}, "mean_stress_in_the_plane_GPa": 2.6}, "gap_eV": {"r²SCAN+rVV10": 2.88, "HSE06": 3.74}}}, "changes": {"from": "AlN with Sc on 33.3% of the cation sites, as a (0001) film at 0% biaxial strain", "the barrier to uniform reversal by the layered hexagonal structure, in meV per formula unit": {"r²SCAN+rVV10": -116.5, "r²SCAN": -116.7, "PBEsol": -109.2, "LDA": -110.5, "HSE06": -115.3, "methods_agree_on_the_sign": "yes"}, "the barrier on the lowest free path found, in meV per formula unit": {"r²SCAN+rVV10": -8.3, "r²SCAN": -6.7, "PBEsol": -11.1, "LDA": -13.0, "HSE06": -7.5, "methods_agree_on_the_sign": "yes"}, "the polarisation that reverses by the layered hexagonal structure, in μC/cm²": {"r²SCAN+rVV10": -15.4, "r²SCAN": -14.5, "PBEsol": -17.4, "LDA": -19.0, "methods_agree_on_the_sign": "yes"}}, "r²SCAN+rVV10_structure_at_the_top_by_the_layered_hexagonal_structure": {"cell_A": [[9.98, 0.0, 0.0], [0.0, 11.524, 0.0], [0.0, 0.0, 8.792]], "fractional_positions": {"Al": "0.9989 0.0131 0.9751; 0.1611 0.2488 0.9750; 0.9974 0.1628 0.2323; 0.9939 0.0067 0.4786; 0.1582 0.2483 0.4783; 0.9936 0.1694 0.7216; 0.1578 0.4147 0.7228; 0.9965 0.6730 0.2307; 0.1599 0.9247 0.2296; 0.9918 0.4992 0.4793; 0.9936 0.6674 0.7207; 0.1590 0.9225 0.7242; 0.3310 0.1663 0.2296; 0.5025 0.4095 0.2322; 0.5060 0.2463 0.4761; 0.3353 0.4956 0.9761; 0.5045 0.7427 0.9718; 0.5052 0.9183 0.2312; 0.5096 0.7504 0.4824; 0.5077 0.9137 0.7233; 0.8347 0.2486 0.9743; 0.6695 0.1617 0.2345; 0.6720 0.9985 0.4784; 0.8315 0.2475 0.4800; 0.6732 0.1629 0.7216; 0.8336 0.4139 0.7227; 0.6658 0.4991 0.9751; 0.8380 0.9225 0.2333; 0.6719 0.4994 0.4801; 0.8317 0.7540 0.4792; 0.6750 0.6679 0.7231; 0.8378 0.9207 0.7204", "Sc": "0.1630 0.4109 0.2278; 0.9972 0.4973 0.9709; 0.1633 0.7566 0.9765; 0.1581 0.7547 0.4769; 0.3343 0.9964 0.9785; 0.5040 0.2507 0.9829; 0.3375 0.9994 0.4761; 0.3284 0.1690 0.7256; 0.5084 0.4158 0.7255; 0.3369 0.6678 0.2264; 0.3337 0.4927 0.4778; 0.3352 0.6690 0.7271; 0.6705 0.9990 0.9764; 0.8298 0.4102 0.2301; 0.8313 0.7570 0.9738; 0.6698 0.6664 0.2308", "N": "0.9978 0.0039 0.2305; 0.1624 0.2346 0.2307; 0.9949 0.1679 0.4793; 0.1492 0.4109 0.4785; 0.9981 0.0069 0.7235; 0.1496 0.2545 0.7233; 0.9977 0.1734 0.9749; 0.1757 0.4099 0.9732; 0.9958 0.5134 0.2297; 0.1559 0.7603 0.2279; 0.9848 0.6608 0.4812; 0.1531 0.9291 0.4761; 0.9964 0.5008 0.7213; 0.1525 0.7585 0.7253; 0.9971 0.6669 0.9716; 0.1523 0.9300 0.9779; 0.3364 0.9994 0.2290; 0.5020 0.2438 0.2346; 0.3319 0.1798 0.4745; 0.5157 0.4085 0.4769; 0.3349 0.9870 0.7254; 0.5132 0.2406 0.7244; 0.3220 0.1718 0.9800; 0.5019 0.4254 0.9794; 0.3430 0.4897 0.2281; 0.5037 0.7612 0.2304; 0.3437 0.6724 0.4785; 0.5162 0.9113 0.4801; 0.3219 0.4913 0.7263; 0.5165 0.7521 0.7241; 0.3421 0.6597 0.9761; 0.5036 0.9005 0.9748; 0.6690 0.9988 0.2345; 0.8336 0.2353 0.2327; 0.6687 0.1625 0.4766; 0.8321 0.4123 0.4821; 0.6712 0.9996 0.7208; 0.8313 0.2495 0.7215; 0.6793 0.1700 0.9796; 0.8201 0.4084 0.9712; 0.6564 0.4927 0.2317; 0.8429 0.7621 0.2335; 0.6712 0.6651 0.4812; 0.8359 0.9190 0.4796; 0.6823 0.5073 0.7232; 0.8339 0.7561 0.7199; 0.6611 0.6586 0.9729; 0.8484 0.9281 0.9748"}}, "run_times": ["one route's r²SCAN+rVV10 relaxations and elastic bands in our DFT code, with starts and steps from PET-MAD (96 atoms): 655 s on 8 vCPUs (AMD EPYC).", "a search for paths with PET-MAD, and its r²SCAN+rVV10 saddles in our DFT code, 2 runs (96 atoms): 2,420 to 4,800 s each on 16 vCPUs (AMD EPYC).", "r²SCAN+rVV10 single points in our DFT code, with a search for lower electronic states and Bader charges (96 atoms): 246 s on 16 vCPUs (AMD EPYC).", "the phases, bands and saddle relaxed again in r²SCAN, in our DFT code, with steps from PET-MAD (96 atoms): 350 s on 8 vCPUs (AMD EPYC).", "r²SCAN single points in our DFT code, with a search for lower electronic states (96 atoms): 103 s on 16 vCPUs (AMD EPYC).", "the phases, bands and saddle relaxed again in PBEsol, in our DFT code, with steps from PET-MAD (96 atoms): 435 s on 8 vCPUs (AMD EPYC).", "PBEsol single points in our DFT code, with a search for lower electronic states (96 atoms): 38 s on 16 vCPUs (AMD EPYC).", "the phases, bands and saddle relaxed again in LDA, in our DFT code, with steps from PET-MAD (96 atoms): 508 s on 8 vCPUs (AMD EPYC).", "LDA single points in our DFT code, with a search for lower electronic states (96 atoms): 28 s on 16 vCPUs (AMD EPYC).", "HSE06 single points in our DFT code, with a search for lower electronic states (96 atoms): 22 s on one H200.", "r²SCAN+rVV10 single points in our DFT code, with a search for lower electronic states and Berry phases (96 atoms): 254 s on 16 vCPUs (AMD EPYC).", "r²SCAN single points in our DFT code, with a search for lower electronic states and Berry phases (96 atoms): 272 s on 16 vCPUs (AMD EPYC).", "PBEsol single points in our DFT code, with a search for lower electronic states and Berry phases (96 atoms): 65 s on 16 vCPUs (AMD EPYC).", "LDA single points in our DFT code, with a search for lower electronic states and Berry phases (96 atoms): 69 s on 16 vCPUs (AMD EPYC)."]}